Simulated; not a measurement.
{"formula": "Ta3WSe8", "space_group": "Cm", "property": "band gap", "method": {"name": "HSE06, without phonons or spin–orbit coupling", "program": "dft", "known_error": "In our tests HSE06 left no gap in two magnets that are measured to have one of about 1 eV or more."}, "notes": ["The calculation keeps the crystal's symmetry, so it could miss a gap that needs orbitals or charges to order, or atoms to pair.", "Spin–orbit coupling, which is left out, can open a gap in a partly filled 4d or 5d shell.", "An atomic sphere holds only a third to three quarters of a 4d or 5d ion's spin."], "caution": "The crystal's structure or ground state is in some doubt; see the notes after the results.", "structure": {"cell": {"a": 13.106, "b": 3.414, "c": 11.817, "beta": 98.62}, "sites": [["Ta", "2a", 0, 0, 0], ["Ta", "2a", 0.0018, 0, 0.4787], ["Ta", "2a", 0.5015, 0, 0.7346], ["W", "2a", 0.5006, 0, 0.2332], ["Se", "2a", 0.1309, 0, 0.1797], ["Se", "2a", 0.1299, 0, 0.6713], ["Se", "2a", 0.3727, 0, 0.3773], ["Se", "2a", 0.3747, 0, 0.8827], ["Se", "2a", 0.626, 0, 0.9255], ["Se", "2a", 0.6302, 0, 0.419], ["Se", "2a", 0.8694, 0, 0.1368], ["Se", "2a", 0.873, 0, 0.6282]], "relaxed_in": "r²SCAN+rVV10", "starting_structure": "a guess, made by putting other elements into another crystal's structure, and relaxing or resizing it with learned potentials"}, "values": {"band_gap_eV": 0.0, "sizes_of_the_largest_moments_within_atomic_spheres_μB": {"Ta": 0.27}}, "ground_state": {"method": "r²SCAN+rVV10", "program": "dft", "energy_above_hull_meV_per_atom": 4, "band_gap_eV": 0.0, "band_gap_with_spin_orbit_eV": 0.0, "magnetic_order": "ferromagnetic", "kind_of_order_is_decided_in_this_method": false}, "notes_on_the_results": {"notes": ["The valence and conduction bands overlap, by at least 0.35 eV.", "It isn't counted as a half-metal in HSE06: the minority spin has a gap of 0.26 eV, but the Fermi level lies at or beyond its upper edge.", "The remaining notes are on the crystal's structure and ground state.", "The magnetic order is undecided, since the lowest states are too close to rank with confidence. DFT often gives a metal weak moments that the real one lacks, so this one's may not be real."]}, "run_times": {"this_property": ["HSE06 single point with band energies (12 atoms, 80 k-points, bands at 6 k-points, spin-polarised): 2.6 min on 16 vCPUs (AMD EPYC).", "HSE06 single point with band energies (12 atoms, 80 k-points, bands at 6 k-points, spin-polarised): 2.0 min on 32 vCPUs (AMD EPYC).", "PBEsol+U single point, 6 runs (12 atoms, 15 k-points, spin-polarised): 10 to 17 s each on 4 vCPUs (AMD EPYC), summing to 85 s.", "PBEsol+U search for the lowest filling of the orbitals (12 atoms, 15 k-points, spin-polarised, light settings): 62 s on 4 vCPUs (AMD EPYC).", "Together these used 1.9 vCPU-hours."]}}